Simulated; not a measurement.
{"material": "amorphous Zn₅₃Sn₃₀Si₁₇ oxide", "family": "amorphous oxide semiconductors", "design": {"base": "Zn", "second": "Si", "second_percent": 17, "third": "Sn", "third_percent": 30, "fourth": null, "fourth_percent": 0}, "nominal_atomic_percent": {"O": 59.51, "Si": 6.88, "Sn": 12.15, "Zn": 21.46}, "method": "One cell of this glass, which learned potentials quenched from the melt and DFT then relaxed. One cell's values scatter about the glass's. Springs kept the hot anions from pairing. So fast a quench leaves more disorder than a real glass has, and the composition may really crystallise or unmix. VASP then calculated the cells in r²SCAN+rVV10 at one k-point, without spin. A cell counts as relaxed if no force is over 0.15 eV/Å. A learned potential proposes how the ions follow a strain or a field, and directions in which it slides are pinned. That can leave one cell's modulus a fifth too high. The moduli are Voigt's averages, an upper bound. Neighbours are counted within 1.32 times the cation's usual distance to its three nearest anions, and their means are over the cations. The mean bond length averages each kind of bond's median. The formation energy is from the elements' crystals and molecules, whose runs had their own cutoff and k-meshes, with no correction. The electrons' responses are plain r²SCAN's. ε∞ is from our DFT code, by perturbation theory on a 3×3×3 mesh, with the cells as VASP had relaxed them. The ions' part of κ is VASP's, with Born charges from a finite field at one k-point. The spectrum is VASP's, of independent electrons on a 3×3×3 mesh, with the empty bands raised by HSE06's shift. Tauc's line is fitted where α is 30,000 to 200,000 per cm, and no gap is given where it ends well below the cells' lowest transitions. The index is at 633 nm, from our DFT code's ε∞, with that spectrum's dispersion.", "check_against_measurements": {"summary": "Against measurements on dense films and bulk glasses of oxides and oxynitrides, this method's mean error, and its root-mean-square error in a change, were: density 1% low and 5% (45 cases); Young's modulus 18% low and 21% (29 cases); index 1% high and 3% (34 cases); dielectric constant κ 3% low and 37% (76 cases); Tauc gap 13% low and 23% (31 cases, and 1 with no value). Over amorphous materials of all sorts, they were 1% high and 2% for 50 bond lengths, and 1% high and 13% for 53 coordination numbers. No formation energy or thermal conductivity was compared. Those cases had ε∞ from VASP's finite field at one k-point, so the index and κ with our DFT code's ε∞ haven't been compared with measurements.", "properties": {"density": {"bar": "met", "least_change_taken_as_resolved": "12%"}, "Young's modulus": {"bar": "missed, with an error in a change of 21% (23% among films), against a bar of 11% and 64% for predicting no change", "least_change_taken_as_resolved": "26%"}, "refractive index": {"bar": "missed, with an error in a change of 4.1% among films, against a bar of 3.5% and 19% for predicting no change", "least_change_taken_as_resolved": "7%"}, "dielectric constant κ": {"bar": "missed, with an error in a change of 37% (45% among films), against a bar of 15% and 90% for predicting no change", "least_change_taken_as_resolved": "57%"}, "mean bond length": {"bar": "missed, with an error in a change of 2.7% among films, against a bar of 2% and 22% for predicting no change", "least_change_taken_as_resolved": "4%"}, "mean coordination number": {"bar": "missed, with an error in a change of 13% (15% among films), against a bar of 10% and 69% for predicting no change", "least_change_taken_as_resolved": "17%"}}}, "atoms_in_the_cell": {"O": 60, "Si": 7, "Sn": 12, "Zn": 22}, "density_g_per_cm3": 5.412, "youngs_modulus_gpa": 112.2, "mean_coordination": 4.805, "mean_bond_length_angstrom": 1.978, "formation_energy_ev_per_atom": -1.936, "static_dielectric_constant": 11.82, "refractive_index": 1.974, "bulk_modulus_gpa": 111.284, "shear_modulus_gpa": 42.118, "electronic_dielectric_constant": 3.748, "hse06_gap_between_levels_at_gamma_ev": 2.692, "failures": [], "structure_from_the_learned_potential": {"cubic_cell_side_angstrom": 10.745, "positions_angstrom": {"O": [[7.674, 9.142, 4.501], [4.079, 4.146, 7.193], [0.262, 5.816, 3.433], [8.99, 9.529, 1.752], [10.42, 10.428, 9.266], [1.045, 9.827, 0.957], [3.963, 6.859, 1.846], [1.968, 5.492, 0.943], [3.902, 9.605, 4.742], [2.507, 0.612, 9.685], [5.135, 10.729, 9.387], [3.717, 1.063, 7.435], [8.475, 3.773, 4.842], [9.032, 1.03, 4.417], [7.437, 7.039, 6.039], [5.74, 1.947, 0.716], [4.706, 7.1, 6.278], [10.574, 8.921, 4.308], [1.578, 2.13, 1.043], [5.151, 4.335, 1.442], [6.68, 2.812, 2.972], [9.237, 1.73, 1.237], [0.134, 2.769, 5.954], [1.688, 0.343, 3.696], [7.367, 7.84, 9.233], [6.204, 9.758, 6.895], [5.65, 7.893, 3.497], [10.159, 6.114, 5.916], [3.915, 10.313, 1.525], [1.815, 7.945, 6.281], [0.995, 10.72, 6.404], [7.507, 0.268, 10.234], [3.368, 4.15, 9.724], [3.242, 5.147, 3.841], [6.016, 8.705, 0.617], [0.965, 7.673, 9.336], [2.09, 8.267, 3.192], [4.017, 2.23, 2.756], [8.756, 3.258, 7.955], [5.873, 3.953, 5.341], [6.258, 2.549, 8.018], [2.241, 5.868, 7.917], [5.161, 6.532, 9.953], [5.819, 1.189, 5.153], [3.197, 2.281, 5.294], [3.077, 9.279, 8.541], [9.918, 5.874, 8.601], [0.621, 3.18, 3.348], [8.719, 7.066, 3.226], [9.23, 4.701, 1.863], [0.138, 4.016, 10.39], [8.453, 0.591, 7.11], [10.452, 7.072, 1.252], [1.656, 3.236, 8.139], [6.792, 5.287, 3.325], [7.423, 3.854, 10.176], [6.63, 10.521, 2.388], [9.6, 8.307, 7.164], [6.922, 5.174, 7.961], [7.305, 6.741, 0.948]], "Si": [[7.034, 3.937, 4.177], [3.7, 0.072, 8.685], [7.306, 3.68, 8.545], [9.787, 6.147, 2.386], [2.842, 4.389, 8.18], [5.319, 2.793, 2.026], [6.436, 7.403, 10.479]], "Sn": [[5.657, 10.685, 0.596], [5.76, 8.578, 5.444], [10.657, 3.144, 1.454], [0.511, 6.978, 7.436], [8.224, 6.746, 7.854], [3.907, 5.502, 0.351], [9.15, 7.79, 5.121], [4.931, 2.408, 6.438], [7.33, 8.546, 2.431], [2.103, 6.344, 2.771], [1.738, 9.467, 4.941], [1.374, 9.579, 9.795]], "Zn": [[5.008, 5.925, 3.338], [3.989, 8.788, 2.668], [8.327, 0.704, 2.716], [0.052, 8.884, 2.305], [0.17, 1.41, 4.356], [8.967, 2.294, 6.186], [10.447, 3.82, 8.506], [9.286, 10.413, 0.055], [10.415, 4.366, 4.868], [4.129, 0.761, 4.189], [5.538, 5.442, 6.557], [7.468, 0.202, 5.444], [1.77, 1.796, 6.572], [2.208, 0.472, 1.779], [2.604, 3.29, 3.747], [3.38, 7.708, 7.446], [2.002, 2.534, 10.023], [0.384, 6.055, 10.456], [6.971, 0.094, 8.322], [10.069, 10.365, 7.342], [7.282, 4.857, 1.294], [7.713, 2.102, 0.078]]}}, "structure_relaxed_by_dft": {"cubic_cell_side_angstrom": 10.724, "positions_angstrom": {"O": [[7.64, 9.163, 4.554], [4.087, 4.131, 7.183], [0.263, 5.83, 3.428], [8.977, 9.467, 1.698], [10.36, 10.368, 9.205], [1.11, 9.752, 0.95], [3.97, 6.862, 1.861], [1.978, 5.478, 0.962], [3.867, 9.586, 4.751], [2.429, 0.613, 9.624], [5.067, 0.086, 9.418], [3.668, 1.065, 7.419], [8.473, 3.761, 4.882], [9.093, 1.067, 4.272], [7.427, 7.043, 6.046], [5.772, 1.958, 0.733], [4.665, 7.037, 6.116], [10.539, 8.926, 4.298], [1.595, 2.146, 1.059], [5.17, 4.343, 1.45], [6.689, 2.821, 2.99], [9.254, 1.759, 1.16], [0.131, 2.762, 5.967], [1.719, 0.345, 3.684], [7.449, 7.796, 9.278], [5.835, 9.491, 7.193], [5.645, 7.926, 3.507], [10.167, 6.114, 5.895], [3.942, 10.345, 1.587], [1.827, 7.955, 6.286], [0.96, 10.714, 6.379], [7.469, 0.257, 10.149], [3.385, 4.153, 9.717], [3.246, 5.163, 3.879], [5.999, 8.714, 0.594], [0.933, 7.647, 9.328], [2.072, 8.258, 3.196], [4.025, 2.257, 2.764], [8.746, 3.161, 8.008], [5.871, 3.883, 5.347], [6.239, 2.512, 7.996], [2.275, 5.884, 7.909], [5.164, 6.529, 9.925], [5.755, 1.047, 5.199], [3.184, 2.275, 5.286], [3.069, 9.239, 8.551], [9.909, 5.832, 8.56], [0.642, 3.214, 3.349], [8.7, 7.079, 3.243], [9.199, 4.698, 1.884], [0.159, 4.033, 10.381], [8.333, 0.517, 6.971], [10.407, 7.063, 1.238], [1.658, 3.255, 8.128], [6.786, 5.303, 3.379], [7.386, 3.864, 10.157], [6.675, 10.51, 2.374], [9.596, 8.287, 7.161], [6.936, 5.135, 7.906], [7.253, 6.746, 1.007]], "Si": [[7.039, 3.933, 4.194], [3.664, 0.065, 8.666], [7.282, 3.649, 8.531], [9.757, 6.15, 2.391], [2.856, 4.398, 8.171], [5.337, 2.802, 2.037], [6.433, 7.399, 10.47]], "Sn": [[5.655, 10.688, 0.601], [5.73, 8.627, 5.47], [10.651, 3.162, 1.457], [0.544, 6.955, 7.423], [8.222, 6.72, 7.844], [3.919, 5.504, 0.367], [9.132, 7.794, 5.134], [4.907, 2.374, 6.424], [7.303, 8.518, 2.432], [2.109, 6.337, 2.784], [1.723, 9.452, 4.937], [1.344, 9.552, 9.756]], "Zn": [[5.008, 5.966, 3.417], [3.972, 8.788, 2.682], [8.449, 0.645, 2.563], [0.072, 8.86, 2.293], [0.239, 1.444, 4.362], [8.957, 2.279, 6.213], [10.434, 3.815, 8.498], [9.168, 10.224, 10.66], [10.412, 4.369, 4.873], [4.053, 0.75, 4.141], [5.528, 5.425, 6.52], [7.526, 0.334, 5.173], [1.775, 1.793, 6.605], [2.204, 0.477, 1.754], [2.617, 3.312, 3.754], [3.462, 7.737, 7.388], [2.014, 2.544, 10.013], [0.382, 6.051, 10.439], [6.854, 0.063, 8.219], [9.992, 10.337, 7.283], [7.26, 4.843, 1.304], [7.73, 2.085, 0.015]]}}, "run_times": ["r²SCAN response to a field in our DFT code, 4 runs (99 to 101 atoms): 25 to 33 s each on one H100."]}